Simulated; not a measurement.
{"formula": "Au3VSe4", "space_group": "P-43m", "property": "infrared spectrum", "method": {"name": "r²SCAN+rVV10, from the harmonic vibrations at Γ and the Born charges, with the response to a field in r²SCAN", "program": "dft", "known_error": "In our tests of r²SCAN on 200 measured infrared and Raman lines of 41 crystals, half of the frequencies were within 1.6% and nine in ten within 7%, soft ones worst, but no intensity was compared with a measurement."}, "notes": ["By symmetry, the optical modes are A1 + E, seen in Raman spectra alone; 4T2, seen in both Raman and infrared spectra; and 2T1, seen in neither.", "Only a few kinds of bond are examined in naming a mode's motion, so it may also stretch others.", "The lines are at their harmonic, transverse frequencies. Stability away from Γ wasn't calculated. Intensities are areas, averaged over directions and for a mole of the formula as it's written. A relative one has the largest as 100, and is null where symmetry forbids the line. Only the main shares of the kinetic energy are given.", "The values leave out spin–orbit coupling."], "caution": "The crystal's structure or ground state is in some doubt; see the notes after the results.", "structure": {"cell": {"a": 5.952}, "sites": [["Au", "3c", 0, 0.5, 0.5], ["V", "1b", 0.5, 0.5, 0.5], ["Se", "4e", 0.2642, 0.2642, 0.2642]], "relaxed_in": "r²SCAN+rVV10", "starting_structure": "a calculated one from the Alexandria database"}, "values": {"infrared_active_lines": 4, "strongest_line_cm-1": 111, "its_intensity_km_per_mol": 78.2, "total_intensity_km_per_mol": 204, "highest_polar_longitudinal_frequency_cm-1": 283, "lines": [{"frequency_cm-1": 23, "symmetry": "T1", "relative_intensity": null, "raman_active": false, "kinetic_energy": "Au 86%"}, {"frequency_cm-1": 69, "symmetry": "T2", "relative_intensity": 29, "raman_active": true, "kinetic_energy": "Au 80%, Se 20%"}, {"frequency_cm-1": 111, "symmetry": "T2", "relative_intensity": 100, "raman_active": true, "kinetic_energy": "Se 43%, Au 39%, V 18%"}, {"frequency_cm-1": 180, "symmetry": "T1", "relative_intensity": null, "raman_active": false, "kinetic_energy": "Se 86%", "motion": "stretches Au–Se"}, {"frequency_cm-1": 190, "symmetry": "T2", "relative_intensity": 70, "raman_active": true, "kinetic_energy": "Se 82%, Au 18%", "motion": "stretches Au–Se"}, {"frequency_cm-1": 200, "symmetry": "A1", "relative_intensity": null, "raman_active": true, "kinetic_energy": "Se 100%"}, {"frequency_cm-1": 202, "symmetry": "E", "relative_intensity": null, "raman_active": true, "kinetic_energy": "Se 100%", "motion": "stretches Au–Se"}, {"frequency_cm-1": 282, "symmetry": "T2", "relative_intensity": 61, "raman_active": true, "kinetic_energy": "V 76%, Se 22%", "motion": "stretches V–Se"}]}, "ground_state": {"method": "r²SCAN+rVV10", "program": "dft", "energy_above_hull_meV_per_atom": 159, "magnetic_order": "none"}, "notes_on_the_results": {"notes": ["The Born charges, as means over directions and each element's atoms, are 0.46 for Au, 0.23 for V and −0.40 for Se. A line's dipole needn't follow from the mean Born charges, since their principal values run from 0.09 to 0.65 for Au and from −1.89 to 0.34 for Se. A flat surface's strongest phonon polariton, at which the permittivity is −1, lies at 114 cm⁻¹.", "The remaining notes are on the crystal's structure and ground state.", "At its size, the gap in r²SCAN+rVV10 is typically 20 to 40% too narrow, by our tests, and can be under half the real one."]}, "run_times": {"this_property": ["r²SCAN+rVV10 finite-difference Γ-point phonons with their ground state (8 atoms, 108 k-points): 70 s on 16 vCPUs (Intel Xeon).", "r²SCAN DFPT permittivity and Born charges with their ground state (8 atoms, 108 k-points, further k-points of its own for the field's response): 1.8 min on 4 vCPUs (AMD EPYC).", "Together these used 26 vCPU-minutes."]}}